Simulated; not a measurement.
{"series": "O₂ through openings in monolayer 1H-MoS₂", "what_changes": "the opening", "about": "These values are gathered from the members' own records, and the series may have further members that aren't given here. A pair of members is compared in the methods that have both. The methods disagree on it if two put it in opposite orders, each by more than any stated margin, and it's otherwise too close to tell if one is within that margin. Signs are counted likewise. A percentage is null where the mean size is within the margin. Agreement between methods doesn't show that they're right.", "quantities": [{"quantity": "the lowest unbonded minimum that was found at the opening before any hump of the way through, from above, over the free gas and the empty sheet (negative where it binds), in eV", "methods_and_checks": ["Plane-wave PAW DFT in VASP 6.6.1, on a neutral, free-standing sheet. r²SCAN+rVV10 (in TaS₂ and NbS₂, rev-vdW-DF2) relaxed the minima and paths, which the learned potential PET-MAD-S 1.6 proposed, and the other functionals are single points at its structures. Energies are static, with no zero-point terms. This kind missed four of its five marks against measurements, in r²SCAN+rVV10, one of them only for want of two rates. The barriers out of bilayer silica's cage for Ar, Kr and Xe are 1% under, 11% over and 22% over those that we infer from release temperatures on Ru (Zhong et al., Adv. Funct. Mater. 29, 1806583), so their rise from Ar to Xe is 57% too steep. Ten wells on graphene are 19% deeper in all than values scaled from graphite's, and neon's twice as deep. Three wells' heights are within 4%. Of twelve measured limits on rates through perfect sheets, ten are met, and for two we have no rate. We found no measured barrier for a known vacancy, boundary or hole, so those are unchecked. The search can miss a lower path or minimum. Eight random cases were searched again, harder and from another seed: seven gave the same within 2 meV, and one a top 16% higher. In cells 1.8 times as large, three cases on graphene and h-BN had tops and wells within 7%. The other functionals are at the main one's lattice constant, so part of their spread is strain. In graphene and h-BN, RPBE gains about 0.8 eV for each Å by which the sheet's bonds lengthen in all, which can be most of a low barrier, and rev-vdW-DF2 a third of that. On the chalcogenides that turns the relaxations' noise into up to 0.01 eV, or all of helium's well. "], "members": [{"member": "a 21.8° tilt boundary of pentagons and heptagons, with S–S bonds", "r²SCAN+rVV10": -0.13, "rev-vdW-DF2": -0.113, "RPBE+D3(0)": -0.098}, {"member": "no defect", "r²SCAN+rVV10": -0.108, "HSE06+D3(BJ)": -0.113, "rev-vdW-DF2": -0.096, "RPBE+D3(0)": -0.089}, {"member": "one Mo vacancy", "r²SCAN+rVV10": -0.109, "HSE06+D3(BJ)": -0.112, "rev-vdW-DF2": -0.093, "RPBE+D3(0)": -0.081}, {"member": "one S vacancy in the upper face", "r²SCAN+rVV10": -0.168, "HSE06+D3(BJ)": -0.157, "rev-vdW-DF2": -0.152, "RPBE+D3(0)": -0.137}, {"member": "two S vacancies, one in each face and as close as they can be", "r²SCAN+rVV10": -0.166, "HSE06+D3(BJ)": -0.151, "rev-vdW-DF2": -0.15, "RPBE+D3(0)": -0.136}, {"member": "a vacancy of one Mo and three of its S neighbours (cut from the upper face)", "r²SCAN+rVV10": -0.173, "HSE06+D3(BJ)": -0.161, "rev-vdW-DF2": -0.153, "RPBE+D3(0)": -0.129}, {"member": "a vacancy of one Mo and all its six S neighbours", "r²SCAN+rVV10": -0.16, "HSE06+D3(BJ)": -0.15, "rev-vdW-DF2": -0.124, "RPBE+D3(0)": -0.118}, {"member": "a hole of one ring (three Mo and three S columns)"}], "agreement": {"margin": 0.02, "all methods": {"on_each_member's_sign": {"agree": 7, "disagree": 0}, "on_each_pair's_order": {"agree": 11, "disagree": 0, "too_close_to_tell": 10}}, "rev-vdW-DF2 against r²SCAN+rVV10": {"on_each_member's_sign": {"agree": 7, "disagree": 0}, "on_each_pair's_order": {"agree": 11, "disagree": 0, "too_close_to_tell": 10}, "mean_difference": 0.019, "mean_absolute_difference_as_percent_of_the_mean_size": 13.1, "mean_absolute_difference_in_changes_between_members_as_percent_of_their_mean_size": 23.2}, "RPBE+D3(0) against r²SCAN+rVV10": {"on_each_member's_sign": {"agree": 7, "disagree": 0}, "on_each_pair's_order": {"agree": 11, "disagree": 0, "too_close_to_tell": 10}, "mean_difference": 0.0323, "mean_absolute_difference_as_percent_of_the_mean_size": 22.3, "mean_absolute_difference_in_changes_between_members_as_percent_of_their_mean_size": 30.1}, "HSE06+D3(BJ) against r²SCAN+rVV10": {"on_each_member's_sign": {"agree": 6, "disagree": 0}, "on_each_pair's_order": {"agree": 8, "disagree": 0, "too_close_to_tell": 7}, "mean_difference": 0.00667, "mean_absolute_difference_as_percent_of_the_mean_size": 6.3, "mean_absolute_difference_in_changes_between_members_as_percent_of_their_mean_size": 28.7}}}]}